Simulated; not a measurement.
{"what": "the C 1s, Hf 4f, Ti 2p and O 1s XPS lines at a defect", "defect": "C in place of O", "place": "2.2 Å from the electrode's outer plane at interface 1", "stack": "monoclinic HfO₂(010) between TiN(001) electrodes", "series": ["XPS lines: Impurities in place of O at interface 1, in a stack of monoclinic HfO₂(010) between TiN(001) electrodes, by the element", "XPS lines: C in place of O at the interface, for monoclinic HfO₂ between electrodes, by the electrode"], "model": "The clean cell has 288 atoms and an area of 107 Å², with sides of 10.6 and 10.7 Å. It repeats the electrode and the oxide with no vacuum, so it's a shorted capacitor with two interfaces, whose outer planes of metal are 21.5 Å apart. The electrode is 5 atomic planes of rock-salt TiN(001). It's strained by +2.5% and −3.0% in the plane, to fit the oxide, which has r²SCAN's lattice. The oxide has its exact formula, with no further oxygen for the electrode. From interface 1 to 2, its planes of 8 cations have 12, 12, 16, 16, 16, 16, 13 and 11 O atoms before, between and after them. The electrode has drawn O outwards, so that the oxide's outer layers are rebuilt and have O vacancies of their own. The learned potential PET-MAD annealed its faces from 2200 K, with springs that kept the electrode whole and the layers from mixing. r²SCAN took the lowest of 3 such stacks, tried 14 local disturbances on it (none of the last round lowered it by over 0.06 eV), and relaxed its atoms and period. It is one model, and a real interface has many structures. ", "method": "XPS binding energies by ΔSCF in VASP 6.6.1, with plane waves to 420 eV and PAW potentials, in the meta-GGA r²SCAN, the meta-GGA LAK and the GGA PBEsol, each self-consistent. A binding energy is the total energy with one core electron taken from one atom, less the ground state's, with the atoms held. The valence electrons relax about the hole. The hole is spherical and has no spin, and the other core electrons are frozen, so there are no multiplets, spin–orbit splittings, satellites or widths. The structures were relaxed beforehand in our DFT code's r²SCAN. The runs have the one k-point (¼, ¼, 0), 0.2 eV of Gaussian smearing and no spin. The electron goes to the Fermi level, so the cell stays neutral. The hole's periodic images are removed by this study's own model of a Gaussian charge between grounded plates, with the oxide's calculated optical permittivity. The metal's electrons screen the hole, partly on its own atom, whose gain is counted in the bands within about 1 eV of the Fermi level. Holes are made only in the metal and within about 5.5 Å of it, since in so small a cell a further one and its images can pull the oxide's conduction band down to the Fermi level. The defect has the lowest form that a search found near its site, from starts that were built by rule or proposed by learned potentials. It's named as it was built, and its bonds show what it became. Only a few of the added and near atoms have a hole. Most near ones were picked for a bond to an added atom or for the largest change of their potential in our DFT code, so they aren't typical. The Fermi level sets its charge. Its own images are removed by that model too, with the static permittivity and a charge that is fitted to the far atoms' levels. The PAW files are C, Hf_sv_GW, N, O and Ti_sv. Where mixing didn't settle, a run went on by direct minimisation, and any error from FEXCP is that first try's.", "known_errors": "Against measurements, this study's HSE06 values (r²SCAN's at metals) were off on average by 0.32 eV (28.4%) in 55 shifts of atoms at interfaces or defects (with the right sign in 50 of the 51 of 0.3 eV or more), 0.33 eV (12.1%) in 16 shifts between layers (with the right sign in 16 of the 16 of 0.3 eV or more) and 0.42 eV (42% of a typical shift of 1 eV) in 38 lines counted from another element's or from a metal's Fermi level. Our marks are 25% with nine right signs in ten for each of the first two groups, and 0.5 eV for the third. By those, the first misses. Without GeO₂'s values, whose miss led us to change Ge's PAW file, the first group was 0.29 eV (26.6%) off, and the first misses. 49 more measured values have no calculated one. A measured peak's assignment to a bonding is itself often inferred, and some were measured on another shell, as Ga's and Ge's 3d. Of the shifts in the first two groups, O's 12 were 0.50 eV (32.1%) off. As a test of the frozen core, HSE06's shifts between gas molecules were set against all-electron ΔSCF in PySCF: C 1s was, on average over 6 shifts, 0.09 eV (2%) off, mostly too large; Hf 4f was, on average over 3 shifts, 0.29 eV (21%) too large; Ti 2p was, in one shift, 0.29 eV (7%) too large; O 1s was, on average over 15 shifts, 0.02 eV (1%) off. The oxide's binding energies include this model's interface dipole, and are probably too high: against 18 measurements, such stacks' barriers for electrons in our DFT code's HSE06 were 0.8 eV off on average (25%) with oxidised interfaces and 1.3 eV (42%) with stoichiometric ones, mostly too low. In r²SCAN, in two stacks on Ru, a 4 × 4 mesh of k-points lowered the metal's line by 0.12 to 0.13 eV, which can be most of a metal atom's shift, and six of the oxide's by up to 0.06 eV (6% of a shift of 1 eV). In four stacks, twice the area moved eight of the oxide's lines by −0.07 to +0.12 eV. It raised most those whose hole draws part of an electron into the oxide, as happens where the barrier is low. ", "notes": ["With the defect, 19 bonds beyond the defect's own atoms have formed or broken, so the changes include a rearrangement of the stack.", "The electrode has drawn O outwards, so that the oxide's outer layers are rebuilt and have O vacancies of their own. ", "No value is given where the hole and its periodic images pull an empty level of the oxide down to the Fermi level, and so draw electrons from the metal, which sudden photoemission need not do. That is so in r²SCAN, LAK and PBEsol for Hf254 in the clean stack, Hf156 in the clean stack and Hf253 in the clean stack.", "A hole within 3.5 Å of the metal can take much of an electron from it. Its value is then that of this well-screened state, which lies up to about 1 eV under the poorly screened one, may hold only part of the line's intensity, and doesn't count in a mean line. That is so in r²SCAN, LAK and PBEsol for Hf134 in the clean stack."], "conventions": "A shift is positive where the binding energy is higher, and counts from a layer's mean line in the clean stack: Hf 4f and O 1s from that of the monoclinic HfO₂(010) and Ti 2p from that of the electrode. A mean line is that of the layer's regular inner atoms, with their mean initial state and the mean screening of up to three of them. In the oxide they are those 3 to 5.5 Å from the metal, which screens them more than it would a thick film, and so unevenly that this zero is uncertain by a few tenths of an eV. A shift's initial-state part is that of the core's Kohn–Sham level in the ground state, and its final-state part is the rest, which comes from how the hole is screened. Each binding energy is calculated as a difference from the same line in a gas, and put on an absolute scale by the measured C 1s at 290.91 eV in CH₄ (as given in Huang, J. Chem. Theory Comput., 20, 7990, 2024), Ti 2p₃/₂ at 465.4 eV in TiCl₄ (as given in Kahk, Faraday Discuss., 236, 364, 2022) and O 1s at 539.9 eV in H₂O (as given in Huang, J. Chem. Theory Comput., 20, 7990, 2024). A shift uses no measured value. Bader charges are our DFT code's, in r²SCAN, without the hole. Atoms keep their numbers in the clean stack. A depth counts from the plane that divides two layers, which an interface's own atoms can lie on either side of. Added atoms follow the last. A change is an atom's binding energy with the defect, less its own in the clean stack. Places in Å count from the defect's centre, with z across the layers.", "mean_lines_of_the_clean_stack": [{"line": "Ti 2p", "layer": "electrode", "inner_atoms": 12, "of_which_a_hole_counts_in_the_mean": 1, "shift_eV": "the zero", "Ti 2p₃/₂ binding energy from the Fermi level, eV": {"r²SCAN": 455.09, "LAK": 454.97, "PBEsol": 455.52}, "standard_deviation_of_their_initial_state_shifts_in_PBEsol_eV": 0.02}, {"line": "Hf 4f", "layer": "monoclinic HfO₂(010)", "inner_atoms": 9, "of_which_a_hole_counts_in_the_mean": 0, "shift_eV": "the zero", "standard_deviation_of_their_initial_state_shifts_in_PBEsol_eV": 0.33}, {"line": "O 1s", "layer": "monoclinic HfO₂(010)", "inner_atoms": 25, "of_which_a_hole_counts_in_the_mean": 3, "shift_eV": "the zero", "O 1s binding energy from the Fermi level, eV": {"r²SCAN": 531.34, "LAK": 531.37, "PBEsol": 531.31}, "standard_deviation_of_their_initial_state_shifts_in_PBEsol_eV": 0.31, "part of the line that is screening by the other layers, in the continuum model, eV": -0.27}], "the_same_atoms_in_the_clean_stack": [{"atom": "Hf134", "place": "2.4 Å into the monoclinic HfO₂(010) from the electrode's outer plane at interface 1", "bonds_angstrom": {"O126": 1.966, "O138": 2.002, "O127": 2.066, "O146": 2.147, "O121": 2.207, "N106": 2.317}, "bader_charge": 2.65, "Hf 4f binding energy from the Fermi level, less that of gaseous HfF₄ from the vacuum, eV": {"r²SCAN": -8.48, "LAK": -8.31, "PBEsol": -8.54}, "its_gain_of_electrons_with_the_hole_in_r²SCAN": 0.48}, {"atom": "Ti105", "place": "in the electrode's outer plane at interface 1", "bonds_angstrom": {"N75": 2.063, "N101": 2.081, "O126": 2.1, "N106": 2.114, "N98": 2.137, "N102": 2.137}, "bader_charge": 1.89, "Ti 2p shift, eV": {"r²SCAN": 0.1, "LAK": 0.11, "PBEsol": 0.08}, "parts_of_PBEsol's_shift_eV": {"initial_state": 0.09, "final_state": -0.01}, "Ti 2p₃/₂ binding energy from the Fermi level, eV": {"r²SCAN": 455.19, "LAK": 455.07, "PBEsol": 455.6}}, {"atom": "O146", "place": "2.1 Å into the monoclinic HfO₂(010) from the electrode's outer plane at interface 1", "bonds_angstrom": {"Hf130": 2.103, "Hf134": 2.147, "Hf136": 2.212, "Ti118": 2.226}, "bader_charge": -1.39, "O 1s shift, eV": {"r²SCAN": 0.22, "LAK": 0.23, "PBEsol": 0.23}, "parts_of_PBEsol's_shift_eV": {"initial_state": 0.44, "final_state": -0.21}, "O 1s binding energy from the Fermi level, eV": {"r²SCAN": 531.56, "LAK": 531.6, "PBEsol": 531.55}, "its_gain_of_electrons_with_the_hole_in_r²SCAN": -0.01}], "with_the_defect": [{"place": "2.2 Å into the monoclinic HfO₂(010) from the electrode's outer plane at interface 1", "new_bonds_angstrom": {"Ti105–C289": 2.03, "N108–Hf130": 2.26, "O123–Hf130": 2.26, "Hf129–C289": 2.06, "Hf130–O139": 2.12, "Hf130–O145": 2.09, "Hf131–O149": 2.2, "Hf133–O137": 2.13, "Hf134–C289": 2.07, "Hf135–O148": 2.63, "Hf136–C289": 2.44, "O137–Hf157": 2.05, "O138–Hf153": 2.02, "O140–Hf158": 2.12, "Hf153–O174": 2.41}, "broken_bonds_angstrom": {"N107–Hf130": 3.7, "O121–Hf130": 4.72, "Hf129–O145": 2.9, "Hf130–O142": 3.26, "Hf130–O146": 4.56, "O137–Hf154": 3.29, "O149–Hf157": 3.37, "Hf153–O169": 3.18}, "atoms_with_a_hole": [{"atom": "C289", "which": "added", "place": "2.2 Å into the monoclinic HfO₂(010) from the electrode's outer plane at interface 1", "bonds_angstrom": {"Ti105": 2.031, "Hf129": 2.057, "Hf134": 2.065, "Hf136": 2.441}, "bader_charge": -1.81, "C 1s binding energy from the Fermi level, eV": {"r²SCAN": 281.29, "LAK": 281.23, "PBEsol": 281.62}, "its_gain_of_electrons_with_the_hole_in_r²SCAN": -0.01}, {"atom": "Hf134", "which": "bonded to the added C", "place": "2.3 Å into the monoclinic HfO₂(010) from the electrode's outer plane at interface 1", "bonds_angstrom": {"O146": 2.025, "C289": 2.065, "O138": 2.16, "O121": 2.185, "N106": 2.195, "O127": 2.301}, "bader_charge": 2.47, "Hf 4f binding energy from the Fermi level, less that of gaseous HfF₄ from the vacuum, eV": {"r²SCAN": -9.48, "LAK": -9.32, "PBEsol": -9.46}, "its_gain_of_electrons_with_the_hole_in_r²SCAN": 0.3, "change_eV": {"r²SCAN": -1.0, "LAK": -1.01, "PBEsol": -0.92}, "parts_of_PBEsol's_change_eV": {"initial_state": -0.75, "final_state": -0.17}}, {"atom": "Ti105", "which": "bonded to the added C", "place": "in the electrode's outer plane at interface 1", "bonds_angstrom": {"C289": 2.031, "N101": 2.06, "N98": 2.126, "N106": 2.142, "N102": 2.162, "N75": 2.247}, "bader_charge": 1.9, "Ti 2p shift, eV": {"r²SCAN": 0.31, "LAK": 0.35, "PBEsol": 0.22}, "parts_of_PBEsol's_shift_eV": {"initial_state": 0.04, "final_state": 0.18}, "Ti 2p₃/₂ binding energy from the Fermi level, eV": {"r²SCAN": 455.4, "LAK": 455.32, "PBEsol": 455.74}, "change_eV": {"r²SCAN": 0.21, "LAK": 0.25, "PBEsol": 0.14}, "parts_of_PBEsol's_change_eV": {"initial_state": -0.05, "final_state": 0.19}}, {"atom": "O146", "which": "2.7 Å from the defect's centre", "place": "2.0 Å into the monoclinic HfO₂(010) from the electrode's outer plane at interface 1", "bonds_angstrom": {"Ti118": 2.018, "Hf134": 2.025, "Hf136": 2.086}, "bond_angles_degrees": [100, 103, 113], "bader_charge": -1.28, "O 1s shift, eV": {"r²SCAN": -0.96, "LAK": -0.98, "PBEsol": -0.87}, "parts_of_PBEsol's_shift_eV": {"initial_state": -0.43, "final_state": -0.44}, "O 1s binding energy from the Fermi level, eV": {"r²SCAN": 530.38, "LAK": 530.39, "PBEsol": 530.44}, "its_gain_of_electrons_with_the_hole_in_r²SCAN": -0.01, "change_eV": {"r²SCAN": -1.18, "LAK": -1.21, "PBEsol": -1.1}, "parts_of_PBEsol's_change_eV": {"initial_state": -0.87, "final_state": -0.23}}], "near_atoms_angstrom": {"C289": [0.0, 0.0, 0.0], "Ti105": [0.09, 0.09, -2.03], "Hf129": [1.95, -0.36, 0.53], "Hf134": [-2.02, 0.43, 0.1], "Hf136": [-0.44, -2.32, 0.6], "O141": [0.74, -1.25, 2.16], "O146": [-2.23, -1.57, -0.16], "N106": [-2.01, 0.52, -2.1], "O123": [1.8, -2.36, -0.06], "N102": [-0.26, -2.05, -2.14], "N101": [2.11, -0.34, -2.1], "O122": [2.58, 1.72, -0.07], "N98": [0.37, 2.18, -2.23], "O138": [-2.1, 0.69, 2.24], "O127": [-1.86, 2.71, -0.09], "Ti118": [-2.33, -1.67, -2.18], "O140": [-1.76, -2.16, 2.29]}, "PBEsol's initial-state changes of the near atoms' lines, with no hole, eV": {"Ti105 2p": -0.05, "Hf129 4f": -0.48, "Hf134 4f": -0.75, "Hf136 4f": -0.11, "O141 1s": 0.1, "O146 1s": -0.87, "N106 1s": -0.06, "O123 1s": 0.67, "N102 1s": 0.01, "N101 1s": 0.0, "O122 1s": -0.21, "N98 1s": -0.11, "O138 1s": 0.55, "O127 1s": -0.32, "Ti118 2p": 0.13, "O140 1s": 0.5}}], "agreement_of_the_functionals_on_the_changes": {"margin": 0.1, "all methods": {"on_each_atom's_sign": {"agree": 3, "disagree": 0}, "on_each_pair's_order": {"agree": 3, "disagree": 0}}, "LAK against r²SCAN": {"on_each_atom's_sign": {"agree": 3, "disagree": 0}, "on_each_pair's_order": {"agree": 3, "disagree": 0}, "mean_difference": 0.0, "mean_absolute_difference_as_percent_of_the_mean_size": 3.3, "mean_absolute_difference_in_changes_between_atoms_as_percent_of_their_mean_size": 5.0}, "PBEsol against r²SCAN": {"on_each_atom's_sign": {"agree": 3, "disagree": 0}, "on_each_pair's_order": {"agree": 3, "disagree": 0}, "mean_difference": 0.03, "mean_absolute_difference_as_percent_of_the_mean_size": 9.6, "mean_absolute_difference_in_changes_between_atoms_as_percent_of_their_mean_size": 10.8}}, "median minutes for one hole on 32 CPUs, with each functional starting from the last one's orbitals": {"PBEsol": 18.3, "r²SCAN": 16.4, "LAK": 17.4}, "run_times": ["single points of the ground state in VASP, in PBEsol, then r²SCAN, then LAK, 2 runs (288 atoms): 2,676 to 6,211 s each on 32 vCPUs (AMD EPYC).", "single points with a core hole in VASP, in PBEsol, then r²SCAN, then LAK, 14 runs (288 atoms): 2,010 to 11,278 s each on 32 vCPUs (AMD EPYC, Intel Xeon)."]}